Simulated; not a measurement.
{"formula": "Ag2HgSnSe4", "space_group": "Pmn2_1", "property": "orbital make-up of the electronic states", "method": {"name": "r²SCAN+rVV10, with Löwdin's projections of the states", "program": "our DFT code", "known_error": "In our tests on 61 crystals, our DFT code and VASP agreed within 0.05 eV on a centre and 1 point on a share nine times in ten, but another choice of orbitals often changes a share by 10 to 60% of itself, and typically moves a centre by 0.1 eV, or by 0.3 for an early metal's d and 0.7 for a metal's p."}, "notes": ["Our DFT code projects the states on free atoms' orbitals, made orthogonal by Löwdin's method, and our own script averages over energy, so counts and shares are approximate.", "A shell's centre is the mean energy of the middle 80% of its filled states, over all its element's atoms, and its marks are the means around their 10% and 90% points. Its count includes its share of the bonds, so a formally empty shell has one too.", "Energies are from the Fermi level, and states are counted down to −12 eV, or −17 for Hg 5d, Sn 5s, Sn 5p and Se 4p. A shell may have gaps between its marks, so its centre is a mean and needn't be a level. Weight in a distant band can pull a mark far out, and the centre too.", "Densities of states are of both spins, and are converged to about 5%, except beside narrow peaks and in dips. Those at the Fermi level are averaged over about 0.1 eV, so beside a steep edge they take in its tail.", "The rest of the states lies in shells that aren't named, such as most elements' outer s, or in no orbital, as between the atoms. Most metals' empty p shells aren't projected on, so their neighbours' counts and shares take in part of that weight.", "These states are calculated without spin–orbit coupling, which would split Hg 5d, Se 4p and Sn 5p.", "The remaining notes are on the crystal's structure and ground state.", "r²SCAN+rVV10 puts Cu's and Ag's filled d levels too high, so such a compound's gap is typically 0.6 to 1.1 eV too narrow, and can close."], "values": {"filled_shells": {"Ag 4d": {"electrons_per_atom": 9.8, "centre_eV": -3.47, "lower_mark_eV": -4.5, "upper_mark_eV": -1.6}, "Hg 5d": {"electrons_per_atom": 10.0, "centre_eV": -6.91, "lower_mark_eV": -7.2, "upper_mark_eV": -5.8}, "Sn 5s": {"electrons_per_atom": 1.3, "centre_eV": -8.51, "lower_mark_eV": -13.9, "upper_mark_eV": -5.3}, "Sn 5p": {"electrons_per_atom": 2.0, "centre_eV": null, "lower_mark_eV": null, "upper_mark_eV": -2.0}, "Se 4p": {"electrons_per_atom": 4.7, "centre_eV": -2.96, "lower_mark_eV": -5.8, "upper_mark_eV": -0.8}}, "states_at_the_fermi_level_per_eV_per_atom": 0.004, "mean_states_per_eV_per_atom_in_ranges_from_the_fermi_level": {"−1.5 to 0 eV": 0.61, "−0.3 to 0 eV": 0.091, "0 to 0.3 eV": 0.001, "0 to 1.5 eV": 0.084}, "shares_at_the_fermi_level_percent": {"Se 4p": 72, "Ag 4d": 21, "Hg 5d": 2, "Sn 5s": 1, "the rest": 4}, "states_at_the_fermi_level_per_eV_per_atom_of_its_element": {"Ag 4d": 0.003, "Hg 5d": 0.0, "Sn 5s": 0.0, "Sn 5p": 0.0, "Se 4p": 0.005}}, "structure": {"cell": {"a": 8.389, "b": 7.449, "c": 7.073}, "sites": [["Ag", "4b", 0.2438, 0.1795, 0], ["Hg", "2a", 0, 0.3515, 0.47], ["Sn", "2a", 0, 0.6681, 0.9794], ["Se", "2a", 0, 0.3491, 0.853], ["Se", "2a", 0, 0.6825, 0.3411], ["Se", "4b", 0.2555, 0.1562, 0.3665]], "relaxed_in": "r²SCAN+rVV10", "starting_structure": "a measured one from the Crystallography Open Database"}, "ground_state": {"method": "r²SCAN+rVV10", "program": "our DFT code", "energy_above_hull_meV_per_atom": 14, "magnetic_order": "none"}, "notes_on_the_results": {"notes": ["Part of Sn 5p lies far down, among the s bands, which pull its lower mark down to −13.3 eV, and can pull its centre too, which comes out at −5.56 eV, so neither is given as a value.", "Within 1.5 eV of the Fermi level the density of states, per eV and atom and averaged over about 0.1 eV, is highest (0.88) at the lower end of that range. Unaveraged, it is under 0.002, as in a gap or a very light band, from about −0.02 to +0.22 eV."]}, "run_times": {"this_property": ["Our DFT code, r²SCAN+rVV10 single point with density of states (16 atoms, 5×5×5 k-mesh, 720-point k-mesh for the density of states): 2.0 min on 16 vCPUs (AMD EPYC)."]}}